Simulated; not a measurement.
{"formula": "RbNaTcF6", "space_group": "P-31c", "property": "electric field gradients and quadrupole couplings", "method": {"name": "r²SCAN", "program": "dft", "known_error": "In our tests on 74 crystals, none a known magnet or with a U, 83 quadrupole couplings lay typically 10% from the measured ones, but small ones can be far off, and in four salts with nearly degenerate d orbitals Fe's Mössbauer splittings were mostly 1.6 to 3 times too large."}, "notes": ["The gradients are for atoms at rest. Vzz is the tensor's principal value of largest size. A coupling is the size of eQVzz/h, for the isotope's tabulated quadrupole moment Q (Stone, IAEA, INDC(NDS)-0833, 2021).", "The gradients are those of the magnetic state, whose order, uneven filling of the orbitals or slight distortion can give a site a gradient or an asymmetry that the structure's symmetry forbids. Where it makes a site's atoms differ, the largest is given. An NQR line leaves out the hyperfine field of that order, which would split it.", "The remaining notes are on the crystal's structure and ground state.", "r²SCAN can choose the wrong magnetic order, or give one to a crystal that really has none."], "caution": "The crystal's structure or ground state is in some doubt; see the notes after the results.", "values": {"sites": {"Rb": {"Vzz_1e21_V_per_m2": -2.93, "asymmetry": 0.0, "isotope": "87Rb", "quadrupole_coupling_size_MHz": 9.46, "highest_NQR_line_MHz": 4.73}, "Na": {"Vzz_1e21_V_per_m2": 0.63, "asymmetry": 0.0, "Vzz_axis": "along c", "isotope": "23Na", "quadrupole_coupling_size_MHz": 1.6, "highest_NQR_line_MHz": 0.798}, "Tc": {"Vzz_1e21_V_per_m2": 0.98, "asymmetry": 0.0, "isotope": "99Tc", "quadrupole_coupling_size_MHz": 3.07, "highest_NQR_line_MHz": 0.512}, "F": {"Vzz_1e21_V_per_m2": 10.3, "asymmetry": 0.08}}}, "structure": {"cell": {"a": 5.723, "c": 11.708}, "sites": [["Rb", "2b", 0, 0, 0], ["Na", "2c", "1/3", "2/3", 0.25], ["Tc", "2d", "2/3", "1/3", 0.25], ["F", "12i", 0.0462, 0.3934, 0.6562]], "relaxed_in": "r²SCAN", "starting_structure": "a calculated one from the Alexandria database"}, "ground_state": {"method": "r²SCAN", "program": "dft", "energy_above_hull_meV_per_atom": 24, "magnetic_order": "ferromagnetic", "kind_of_order_is_decided_in_this_method": false}, "notes_on_the_results": {"notes": ["The remaining notes are on the crystal's structure and ground state.", "The magnetic order is undecided, since the lowest states are too close to rank with confidence.", "Without a U, the gap in r²SCAN of a compound with moments on an open d shell can be several times too narrow."]}, "run_times": {"this_property": ["r²SCAN single point with electric field gradients (18 atoms, 150 k-points, spin-polarised): 24 s on 16 vCPUs (Intel Xeon)."]}}